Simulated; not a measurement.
{"formula": "Sc2N", "space_group": "P6_3mc", "property": "optical response and colour of a metal", "method": {"name": "r²SCAN", "program": "dft", "known_error": "In our tests on 21 metals, its reflectance near 633 nm missed the measured one by 4 percentage points in the median, but by 19 to 28 in copper, TiN and AuAl₂, and in an earlier test by 38 in VN."}, "notes": ["The spectrum is that of independent particles, without local fields or spin–orbit coupling. The free electrons' damping isn't calculated, but taken as 0.1 eV. The transitions between bands are smeared by 0.1 eV, and their lifetimes, which would smooth peaks and dips, are left out.", "A reflectance is a flat surface's at normal incidence, and the colour is that of its mirror reflection in daylight. They and ε are means over polarisations. The film is free-standing and has that mean ε, and the sunlight is AM1.5G. The sphere is far smaller than the wavelength, and a value for a range is a mean over photon energy.", "These are the figures of the magnetic order that is given, and can change much with that order. The plasma energy and colour can be far off if the moments are false.", "The lowest plasmon is taken as the first energy at which ε₁ rises through zero with an ε₂ under 2, or under 5 if that zero is sharp. The strongest peak of energy loss can lie far higher. Over 8 eV ε₁ often grazes zero, so the plasmon can be many eV wide, and another zero could have counted. Its energy hasn't been tested against measurement."], "caution": "The crystal's structure or ground state is in some doubt; see the notes after the results.", "values": {"unscreened_plasma_energy_of_free_electrons_eV": 2.29, "least_unscreened_plasma_energy_over_polarisations_eV": 0.39, "polarisation_of_plasmon_and_onset": "across c", "lowest_plasmon_eV": 12.76, "interband_onset_eV": null, "reflectance_percent": {"450 nm": 27, "550 nm": 33, "633 nm": 36, "650 nm": 40}, "permittivity_at_633_nm": {"ε1": 0.66, "ε2": 5.1}, "interband_ε2": {"0.5 eV": 42, "0.75 eV": 25, "1 eV": 24, "1.25 eV": 23, "1.5 eV": 14, "2 eV": 5.1, "3 eV": 5.5, "5 eV": 6.7}, "colour_CIELAB": {"L*": 63, "a*": 1, "b*": 7, "C*": 7}, "sunlight_absorbed_by_an_opaque_piece_percent": 55, "daylight_through_a_10_nm_film_percent": 54, "width_of_hyperbolic_range_eV": 0.0, "absorption_of_a_small_sphere_in_water_um2_per_um3": {"400 to 700 nm": 24, "700 to 1350 nm": 9.0}, "mean_interband_ε2_from_800_to_2500_nm": 25}, "structure": {"cell": {"a": 3.221, "c": 10.721}, "sites": [["Sc", "2a", 0, 0, 0], ["Sc", "2b", "1/3", "2/3", 0.2276], ["N", "2b", "1/3", "2/3", 0.6111]], "relaxed_in": "r²SCAN", "starting_structure": "a calculated one from the Alexandria database"}, "ground_state": {"method": "r²SCAN", "program": "dft", "energy_above_hull_meV_per_atom": 51, "magnetic_order": "antiferromagnetic"}, "notes_on_the_results": {"notes": ["The free electrons' plasma energy is 2.29 eV (2.8 across c and 0.4 along c). The plasmon is given for light polarised across c, where the crystal conducts best. That polarisation's ε₁ first rises through zero at 0.78 eV, but with an ε₂ of 26 that is too damped to count as a plasmon. The lowest zero that is sharp, or has little loss, is the plasmon at 12.76 eV.", "Up to 8 eV, the mean ε₂ of the transitions between bands has local peaks of 45 at 0.6 eV, 6.7 at 2.3 eV and 7.5 at 4.7 eV. For light polarised across c, the ε₂ of the transitions between bands is already over 1 at 0.3 eV, the lowest energy that is looked at, so no onset is given. A clear window, in which it stays under 1 just above the plasmon, is looked for only where the plasmon lies under 5 eV.", "At 633 nm, by axis, ε is −1.7 + 4.7i across c and 5.4 + 6.0i along c. Depending on the polarisation, it reflects 40% across c and 27% along c, a contrast of 13 points.", "Between 0.5 and 5 eV, a small sphere of it in water absorbs with its most prominent peak at 1.90 eV, where its cross-section for each volume is 31 μm² per μm³ and ε is −2.8 + 4.9i for the polarisation that absorbs most. By 5 eV that cross-section has risen further, to 44. The sphere's plasmon needs ε₁ near −3.5 and a small ε₂.", "From 1.66 eV to 2.09 eV, ε₁ is negative for one polarisation and positive for another, and that is the widest of several such stretches. But to count as hyperbolic it has to be larger in size than ε₂ in both, and no such range is 0.05 eV wide. Within that stretch it comes nearest at 1.87 eV, where ε is −3.4 + 5.0i across c and 4.1 + 6.0i along c.", "The remaining notes are on the crystal's structure and ground state.", "DFT often gives a metal weak moments that the real one lacks, so this one's may not be real."]}, "run_times": {"this_property": ["r²SCAN single point with independent-particle optics (6 atoms, 1,125 k-points, 50 empty bands, spin-polarised): 33 min on 4 vCPUs (AMD EPYC)."]}}